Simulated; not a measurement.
{"formula": "Sr2CuZn2P3", "space_group": "P6_3/mmc", "property": "refractive index and optical absorption", "method": {"name": "r²SCAN by independent particles, moved to HSE06's gap, without excitons, local fields, phonons or spin–orbit coupling", "program": "dft", "known_error": "In our tests on 54 crystals with direct gaps over 1.2 eV, it missed the refractive index measured below the gap by 3% on average, while Abbe numbers were about a quarter too high, and absorption near the edge was often only half the measured."}, "notes": ["The onsets share the error of HSE06's gap. In our tests on 80 compounds of Cu or Ag, HSE06 missed the measured gap by 0.35 eV on average, and was usually too narrow."], "caution": "Some of these results are doubtful; see the notes after them.", "structure": {"cell": {"a": 4.092, "c": 22.682}, "sites": [["Sr", "4e", 0, 0, 0.1564], ["Cu", "2c", "1/3", "2/3", 0.25], ["Zn", "4f", "1/3", "2/3", 0.5405], ["P", "2d", "1/3", "2/3", 0.75], ["P", "4f", "1/3", "2/3", 0.0701]], "relaxed_in": "r²SCAN", "starting_structure": "a calculated one, made by putting other elements into a structure from the Materials Project or the Crystallography Open Database and relaxing it with the learned potential PET-OMat"}, "values": {"refractive_index_at_long_wavelengths": 3.03, "electronic_permittivity": 9.19, "refractive_index_at_589_nm": 3.54, "refractive_index_at_589_nm_by_polarisation": {"across c": 3.63, "along c": 3.35}, "birefringence_at_long_wavelengths": 0.148, "birefringence_at_589_nm": 0.283, "abbe_number": null, "onset_of_direct_absorption_at_1_per_μm_eV": 2.31, "onset_above_band_gap_eV": 1.51, "onset_of_direct_absorption_at_10_per_μm_eV": 2.63, "direct_absorption_at_589_nm_per_μm": 0.44, "efficiency_of_an_ideal_solar_cell_0.5_μm_thick_by_direct_absorption_percent": 6.7}, "ground_state": {"method": "r²SCAN", "program": "dft", "energy_above_hull_meV_per_atom": 0, "magnetic_order": "none"}, "notes_on_the_results": {"notes": ["Every transition is moved up by 0.55 eV, which makes the least direct gap 1.07 eV, as in HSE06. The band gap in HSE06 is 0.81 eV, and without phonons nothing is absorbed between the two.", "The transition across r²SCAN's least direct gap, at Γ, is forbidden or nearly so: its Kane energy 2|p|²/m is under 0.01 eV. The first transition at that point whose mean Kane energy is 1 eV or more lies 1.30 eV higher.", "Direct absorption that is under 1 per μm, but can still matter in a thick piece, begins at the least direct gap of 1.07 eV.", "Some polarisation reaches 1 per μm at 2.27 eV, and at 2.61 eV all of them do, a spread of 0.34 eV. By axis, it is first reached at 2.27 eV across c and 2.61 eV along c.", "Up to 8 eV, the mean ε₂, smoothed, has peaks of 14 at 3.4 eV, 14 at 4.4 eV and 11 at 6.4 eV.", "Light of 589 nm lies above the direct gap, so the index there is the real part of a complex one, which we haven't tested and which can change fast with the wavelength. The mean index rises by 0.7170 from 656 to 486 nm, for an Abbe number of 3.5, which doesn't count, since the crystal absorbs at or near those wavelengths.", "Sunlight (AM1.5G) offers 54.0 mA/cm² above the band gap of 0.81 eV, of which a film 500 nm thick on a mirror, with no reflection at its front, absorbs 14.8 by direct transitions. With only the radiative loss of a perfect absorber with that gap, a film's efficiency would be 6.7%. That is as uncertain as the absorption near the edge.", "The shift exceeds the gap that it corrects, so the strength of the absorption near the edge is uncertain.", "The remaining notes are on the crystal's structure and ground state.", "In r²SCAN, a gap as narrow as this crystal's is often half the real one, or less."]}, "run_times": {"this_property": ["HSE06 single point with band energies (16 atoms, 98 k-points, bands at 4 k-points): 64 s on 16 vCPUs (AMD EPYC).", "r²SCAN single point with independent-particle optics, 2 runs (16 atoms, 162 k-points): 35 s (1 k-point for the optics, 43 empty bands) and 12 min (83 empty bands) on 4 vCPUs (AMD EPYC).", "Together these used 67 vCPU-minutes."]}}